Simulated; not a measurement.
{"formula": "AgMoF6", "space_group": "P-1", "property": "effective masses", "method": {"name": "r²SCAN+U without spin–orbit coupling or phonons, as the bare bands' conductivity masses, averaged over each edge's carriers at 300 K", "program": "The DFT code and BoltzTraP2 26.3.1"}, "notes": ["A carrier's mass is the harmonic mean over directions.", "The distance to the next band is the least at one k-point, among the states within 0.1 eV of the edge.", "A density-of-states mass is that of one band with both spins which would hold as many carriers.", "The moments are held in their order, which a real crystal may have lost at 300 K. Another order, even of nearly the same energy, can halve or double a heavy mass.", "These masses can depend strongly on the U, and with the same U two codes differed by a quarter in one of our tests. Real carriers in such a crystal may hop as small polarons, which are left out.", "Coordinates of k are in the reciprocal axes of the conventional cell.", "The remaining notes are on the crystal's structure and ground state.", "The gap in r²SCAN+U may be too narrow, but a U on Mo or W can also open a gap in a crystal that is really a metal.", "r²SCAN+U can choose the wrong magnetic order, or give one to a crystal that really has none.", "A U can give moments to a compound with one d electron that really has none, as it does the metal SrVO₃, and VO₂, whose ions really pair."], "caution": "Some of these results are doubtful; see the notes after them.", "values": {"electron_mass_mₑ": 9.7, "electron_masses_by_direction_mₑ": {"at 5° from b": 5.4, "at 24° from [10−1]": 12, "at 10° from the normal to the bc plane": 26}, "electron_density_of_states_mass_mₑ": 5.3, "effective_density_of_conduction_states_at_300_K_per_cm3": 3.1e+20, "conduction_bottom_at": "zone-boundary point k = (0.5, −0.5, 0)", "distance_to_the_next_conduction_band_of_its_spin_eV": 0.03, "distance_to_the_conduction_bottom_of_the_other_spin_eV": 0.59, "hole_mass_mₑ": 3.0, "hole_masses_by_direction_mₑ": {"at 12° from [10−1]": 1.7, "at 21° from [101]": 3.1, "at 3° from the normal to the ac plane": 14}, "hole_density_of_states_mass_mₑ": 2.4, "effective_density_of_valence_states_at_300_K_per_cm3": 9.3e+19, "valence_top_at": "Γ", "distance_to_the_next_valence_band_of_its_spin_eV": 0.6, "distance_to_the_valence_top_of_the_other_spin_eV": 0.49}, "structure": {"cell": {"a": 5.108, "b": 5.257, "c": 6.091, "alpha": 116.05, "beta": 90.23, "gamma": 118.69}, "sites": [["Ag", "1a", 0, 0, 0], ["Mo", "1f", 0.5, 0, 0.5], ["F", "2i", 0.122, 0.8403, 0.2884], ["F", "2i", 0.287, 0.8503, 0.7178], ["F", "2i", 0.4366, 0.5746, 0.2909]], "relaxed_in": "r²SCAN+U (U = 2.7 eV on Mo)", "starting_structure": "a guess, made by putting other elements into another crystal's structure, and relaxing or resizing it with learned potentials"}, "ground_state": {"method": "r²SCAN+U", "program": "dft", "energy_above_hull_meV_per_atom": 0, "magnetic_order": "ferromagnetic", "kind_of_order_is_decided_in_this_method": false}, "notes_on_the_results": {"notes": ["The gap of these bands, 1.13 eV, is well under HSE06's, 1.89, so their edges may be other states than the real ones, or have other shapes.", "The remaining notes are on the crystal's structure and ground state.", "The magnetic order is undecided, since the lowest states are too close to rank with confidence.", "The gap depends on the order: in r²SCAN+U and on the same k-points, another state, with opposed spins and no net moment, has a gap that is 0.24 eV wider."], "on_the_method": {"known_error": "We have no test on magnets or on bands as narrow as its electrons' and holes', whose masses depend strongly on the functional and the U, and whose real carriers often hop as small polarons."}}, "run_times": {"this_property": ["r²SCAN+U single point with band energies, 4 runs (8 atoms, 288 k-points, spin-polarised): from 15 s (bands at 303 k-points) to 22 s (bands at 320 k-points) on 16 vCPUs (AMD EPYC), summing to 79 s.", "BoltzTraP2, band interpolation and Boltzmann transport (8 atoms, 4 bands, 489 irreducible k-points): 6 s on 4 vCPUs (Intel Xeon).", "Together these used 21 vCPU-minutes."]}}